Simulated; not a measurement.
{"formula": "LiLaIn2Cl6", "space_group": "C2/m", "property": "orbital make-up of the electronic states", "method": {"name": "r²SCAN+rVV10, with Löwdin's projections of the states", "program": "our DFT code", "known_error": "In our tests on 61 crystals, our DFT code and VASP agreed within 0.05 eV on a centre and 1 point on a share nine times in ten, but another choice of orbitals often changes a share by 10 to 60% of itself, and typically moves a centre by 0.1 eV, or by 0.3 for an early metal's d and 0.7 for a metal's p."}, "notes": ["Our DFT code projects the states on free atoms' orbitals, made orthogonal by Löwdin's method, and our own script averages over energy, so counts and shares are approximate.", "A shell's centre is the mean energy of the middle 80% of its filled states, over all its element's atoms, and its marks are the means around their 10% and 90% points. Its count includes its share of the bonds, so a formally empty shell has one too.", "Energies are from the valence-band top, and states are counted down to −12 eV, or −17 for La 5d, In 5s, In 5p and Cl 3p. A shell may have gaps between its marks, so its centre is a mean and needn't be a level. Weight in a distant band can pull a mark far out, and the centre too.", "The shares of the highest filled and the lowest empty state are means over any states that are degenerate with them. Those within 0.3 eV can differ, since a flatter band nearby can outweigh that state.", "The rest of the states lies in shells that aren't named, such as most elements' outer s, or in no orbital, as between the atoms. Most metals' empty p shells aren't projected on, so their neighbours' counts and shares take in part of that weight.", "The d shell of La is wide enough to take in part of the neighbours' states, so its weight in the filled states can be too high.", "The f shell of La is empty in the free atom, so its count is mixed in from other states, and its weight in the filled states depends much on the projection.", "r²SCAN puts the empty f levels of La too low, so their share of the lowest empty states can be too high.", "These states are calculated without spin–orbit coupling, which would split In 5p.", "The remaining notes are on the crystal's structure and ground state.", "The gap of a halide in r²SCAN+rVV10 is typically 25 to 35% too narrow, by our tests."], "structure": {"cell": {"a": 12.44, "b": 7.218, "c": 7.567, "beta": 125.14}, "sites": [["Li", "2a", 0, 0, 0], ["La", "2d", 0, 0.5, 0.5], ["In", "4i", 0.2644, 0, 0.7894], ["Cl", "4i", 0.2359, 0, 0.3267], ["Cl", "8j", 0.0555, 0.244, 0.8178]], "relaxed_in": "r²SCAN+rVV10", "starting_structure": "a calculated one from the Alexandria database"}, "values": {"filled_shells": {"La 5d": {"electrons_per_atom": 1.6, "centre_eV": null, "lower_mark_eV": null, "upper_mark_eV": -1.9}, "La 4f": {"electrons_per_atom": 0.2, "centre_eV": -1.93, "lower_mark_eV": -3.0, "upper_mark_eV": -1.2}, "In 5s": {"electrons_per_atom": 1.9, "centre_eV": -1.76, "lower_mark_eV": -4.0, "upper_mark_eV": -0.1}, "In 5p": {"electrons_per_atom": 0.7, "centre_eV": null, "lower_mark_eV": null, "upper_mark_eV": -1.7}, "Cl 3p": {"electrons_per_atom": 5.5, "centre_eV": -2.31, "lower_mark_eV": -3.6, "upper_mark_eV": -1.3}}, "shares_within_0.3_eV_of_the_valence_band_top_percent": {"In 5s": 53, "Cl 3p": 43, "In 5p": 1, "La 5d": 1, "the rest": 1}, "shares_within_0.3_eV_of_the_conduction_band_bottom_percent": {"In 5p": 72, "La 5d": 11, "La 4f": 4, "Cl 3p": 4, "the rest": 9}, "shares_of_the_highest_filled_state_percent": {"In 5s": 50, "Cl 3p": 48, "In 5p": 1, "the rest": 1}, "shares_of_the_lowest_empty_state_percent": {"In 5p": 78, "La 5d": 10, "Cl 3p": 2, "the rest": 10}}, "ground_state": {"method": "r²SCAN+rVV10", "program": "our DFT code", "energy_above_hull_meV_per_atom": 77, "magnetic_order": "none"}, "notes_on_the_results": {"notes": ["Part of La 5d lies far down, among the s bands, which pull its lower mark down to −14.5 eV, and can pull its centre too, which comes out at −4.47 eV, so neither is given as a value.", "Part of In 5p lies far down, among the s bands, which pull its lower mark down to −14.9 eV, and can pull its centre too, which comes out at −4.58 eV, so neither is given as a value."]}, "run_times": {"this_property": ["Our DFT code, r²SCAN+rVV10 single point with density of states (10 atoms, 5×5×5 k-mesh, 11×11×11 k-mesh for the density of states): 51 s on 16 vCPUs (Intel Xeon)."]}}